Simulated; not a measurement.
{"formula": "BaMg2NiGa", "space_group": "P4/mmm", "property": "plasma frequency and Fermi velocity", "method": {"name": "r²SCAN", "program": "The DFT code and BoltzTraP2 26.3.1", "known_error": "In our tests on 28 metals, its plasma frequencies missed the measured ones by 13% in the median and were mostly too high, most of all in the magnets Fe and FeSn, at 1.7 and 2.6 times the measured."}, "notes": ["BoltzTraP2 interpolated the bands from 420 irreducible k-points. The sums over the Fermi surface are at 300 K, without spin–orbit coupling. The plasma frequency is Drude's, unscreened. All electrons are taken to have one mean free path λ, which isn't calculated. Correlations that make electrons heavier are left out.", "These are the figures of the magnetic order that is given, and can change much with that order.", "The remaining notes are on the crystal's structure and ground state.", "r²SCAN can give a metal moments that are too large, or that the real one lacks, and can choose the wrong order."], "values": {"plasma_frequency_eV": 2.51, "rms_fermi_velocity_1e5_m_per_s": 4.44, "resistivity_times_mean_free_path_1e-16_ohm_m2": 38.2, "lowest_plasma_frequency_eV": 2.45, "highest_plasma_frequency_eV": 2.62, "resistivity_times_mean_free_path_along_best_axis_1e-16_ohm_m2": 33.3, "resistivity_times_mean_free_path_along_worst_axis_1e-16_ohm_m2": 41.2, "spin_polarisation_of_current_percent": 38}, "structure": {"cell": {"a": 4.997, "c": 4.715}, "sites": [["Ba", "1a", 0, 0, 0], ["Mg", "2e", 0, 0.5, 0.5], ["Ni", "1d", 0.5, 0.5, 0.5], ["Ga", "1c", 0.5, 0.5, 0]], "relaxed_in": "r²SCAN", "starting_structure": "a calculated one from the Alexandria database"}, "ground_state": {"method": "r²SCAN", "program": "dft", "energy_above_hull_meV_per_atom": 83, "magnetic_order": "ferromagnetic"}, "notes_on_the_results": {"notes": ["The plasma frequency is 2.45 eV in the ab plane and 2.62 along c, with a root mean square of 2.51.", "The resistivity times λ is 41.2 × 10⁻¹⁶ Ω m² in the ab plane and 33.3 along c, with a harmonic mean of 38.2.", "The mean plasma frequency is 2.08 eV for the majority spin and 1.40 eV for the minority spin, which add in squares. In these sums the two spins have 0.16 and 0.13 states per eV and atom, with root-mean-square velocities of 5.01 and 3.65 × 10⁵ m/s. With one relaxation time, the current's spin polarisation is 38%, in favour of the majority spin."]}, "run_times": {"this_property": ["r²SCAN single point with band energies (5 atoms, 686 k-points, bands at 75 k-points, spin-polarised): 21 s on 4 vCPUs (AMD EPYC).", "r²SCAN single point with band energies, 4 runs (5 atoms, 686 k-points, spin-polarised): from 13 s to 18 s (both of those: bands at 320 k-points) on 16 vCPUs, summing to 63 s.", "BoltzTraP2, band interpolation and Boltzmann transport, 3 runs (5 atoms, 7 bands): from 9 s (75 irreducible k-points) to 10 s (168 irreducible k-points) on 4 vCPUs (AMD EPYC), summing to 28 s.", "Together these used 20 vCPU-minutes."]}}